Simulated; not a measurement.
{"formula": "LaAg2Br5", "space_group": "C2/c", "property": "electric field gradients and quadrupole couplings", "method": {"name": "r²SCAN+rVV10", "program": "dft", "known_error": "In our tests on 74 crystals, 83 quadrupole couplings of various elements lay typically 10% from the measured ones, and within 25% four times in five, though small ones can be far off."}, "notes": ["The gradients are for atoms at rest. Vzz is the tensor's principal value of largest size. A coupling is the size of eQVzz/h, for the isotope's tabulated quadrupole moment Q (Stone, IAEA, INDC(NDS)-0833, 2021). A site's number counts its element's sites in the structure's order.", "The remaining notes are on the crystal's structure and ground state.", "r²SCAN+rVV10 puts Cu's and Ag's filled d levels too high, so such a compound's gap is typically 1 to 2 eV too narrow, and can close."], "caution": "Some of these results are doubtful; see the notes after them.", "structure": {"cell": {"a": 13.67, "b": 7.312, "c": 10.566, "beta": 112.76}, "sites": [["Ag", "8f", 0.1132, 0.4545, 0.1863], ["La", "4a", 0, 0, 0], ["Br", "4e", 0, 0.8129, 0.25], ["Br", "8f", 0.0967, 0.3383, 0.4469], ["Br", "8f", 0.2115, 0.147, 0.1473]], "relaxed_in": "r²SCAN+rVV10", "starting_structure": "a calculated one from the Alexandria database"}, "values": {"sites": {"Ag": {"Vzz_1e21_V_per_m2": -3.0, "asymmetry": 0.44}, "La": {"Vzz_1e21_V_per_m2": -5.57, "asymmetry": 0.85, "isotope": "139La", "quadrupole_coupling_size_MHz": 27.7, "highest_NQR_line_MHz": 5.49}, "Br1": {"Vzz_1e21_V_per_m2": -10.5, "asymmetry": 0.57, "Vzz_axis": "at 85° to its shortest bond (to La)", "isotope": "79Br", "quadrupole_coupling_size_MHz": 78.3, "highest_NQR_line_MHz": 41.2}, "Br2": {"Vzz_1e21_V_per_m2": -3.51, "asymmetry": 0.83, "Vzz_axis": "along b", "isotope": "79Br", "quadrupole_coupling_size_MHz": 26.2, "highest_NQR_line_MHz": 14.5}, "Br3": {"Vzz_1e21_V_per_m2": 15.5, "asymmetry": 0.68, "Vzz_axis": "at 29° to its shortest bond (to Ag)", "isotope": "79Br", "quadrupole_coupling_size_MHz": 116, "highest_NQR_line_MHz": 62.3}}}, "ground_state": {"method": "r²SCAN+rVV10", "program": "dft", "energy_above_hull_meV_per_atom": 78, "magnetic_order": "none"}, "notes_on_the_results": {"notes": ["By Löwdin's projections, Br1's p orbital along the axis of Vzz holds 1.87 electrons, and the two across it 1.77 each on average; Br2's p orbital along the axis of Vzz holds 1.81 electrons, and the two across it 1.82 each on average; Br3's p orbital along the axis of Vzz holds 1.76 electrons, and the two across it 1.85 each on average. These counts move charge from anions to cations, so they compare only between sites with like neighbours, and to about 0.03 electron. In our tests an imbalance of under 0.2 electron followed the gradient poorly.", "Where the asymmetry is near 1, Vzz's sign and axis say little.", "The remaining notes are on the crystal's structure and ground state.", "The crystal's relaxation moved far from the starting structure."]}, "run_times": {"this_property": ["r²SCAN+rVV10 single point with electric field gradients (16 atoms, 100 k-points): 26 s on 16 vCPUs (Intel Xeon).", "r²SCAN+rVV10 single point (16 atoms, 100 k-points): 25 s on 16 vCPUs (Intel Xeon).", "Together these used 14 vCPU-minutes."]}}